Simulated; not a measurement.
{"formula": "CaScMo2O8", "space_group": "I-4", "property": "dielectric response", "method": {"name": "r²SCAN+U (U = 2.7 eV on Mo) finite displacements for the vibrations and the Born charges, by forces and Berry phases, and HSE06 perturbation theory for the electronic permittivity, at 0 K, in its magnetic order and averaged over that order's domains", "program": "dft", "known_error": "In our tests of this method on magnetic insulators in which HSE06 gave a value, most of them with a U, the electronic permittivity was typically 5% from the measured one (12 crystals, whose mean errors reached 10%), and the static one typically 7% (15, many measured at room temperature, whose mean errors reached 21%), but no tested crystal had a moment on a 4d or 5d metal."}, "notes": ["Perturbation theory here doesn't take r²SCAN with spin, so the electronic permittivity is HSE06's, on the same structure.", "The indices and the reflectance, at normal incidence, hold well below the gap and above the vibrations, and the polarisability is by Clausius and Mossotti's relation. A single permittivity is a mean over directions, and the single index and the reflectance follow from the mean electronic permittivity. The principal indices are listed lowest first, and the birefringence is their spread.", "Tensors have x along a and y in the plane of a and b, and a Born tensor is that of the atom at its site's listed position, with a row for each direction of the field. An element's sites are numbered in the structure's order.", "The listed frequencies are harmonic, at Γ and transverse, with each degenerate set given once. Stability away from Γ wasn't calculated.", "The static permittivity is for a cell that keeps its shape, so it leaves out any part from a piezoelectric strain.", "The remaining notes are on the crystal's structure and ground state.", "The gap in r²SCAN+U may be too narrow, but a U on Mo or W can also open a gap in a crystal that is really a metal.", "r²SCAN+U can choose the wrong magnetic order, or give one to a crystal that really has none.", "A U can give moments to a compound with one d electron that really has none, as it does the metal SrVO₃, and VO₂, whose ions really pair."], "caution": "Some of these results are doubtful; see the notes after them.", "values": {"static_permittivity": 19.5, "electronic_permittivity": 4.61, "ionic_permittivity": 14.9, "refractive_index": 2.15, "principal_refractive_indices": [2.116, 2.163, 2.163], "birefringence": 0.047, "reflectance_below_the_gap": 0.133, "electronic_polarisability_Å3_per_formula_unit": 18.5, "static_permittivity_tensor": [[20.9, 0, 0], [0, 20.9, 0], [0, 0, 16.7]], "electronic_permittivity_tensor": [[4.68, 0, 0], [0, 4.68, 0], [0, 0, 4.48]], "born_charges_e": [{"site": "Ca", "mean": 2.77, "tensor": [[2.86, 0.1, 0], [-0.1, 2.86, 0], [0, 0, 2.59]]}, {"site": "Sc", "mean": 4.63, "tensor": [[5.12, 0.25, 0], [-0.25, 5.12, 0], [0, 0, 3.64]]}, {"site": "Mo1", "mean": 5.25, "tensor": [[5.02, -0.43, 0], [0.43, 5.02, 0], [0, 0, 5.69]]}, {"site": "Mo2", "mean": 5.23, "tensor": [[5.35, -0.13, 0], [0.13, 5.35, 0], [0, 0, 4.99]]}, {"site": "O1", "mean": -2.11, "tensor": [[-1.8, -0.75, 0.59], [-0.87, -2.39, 0.91], [0.6, 1.05, -2.14]]}, {"site": "O2", "mean": -2.36, "tensor": [[-2.36, -1.16, -0.54], [-1.15, -2.64, -0.31], [-0.62, -0.66, -2.09]]}], "infrared_active_frequencies_cm-1": [102, 114, 136, 155, 215, 229, 242, 255, 323, 327, 352, 413, 425, 448, 629, 677, 780, 808], "permittivity_that_each_adds": [0.53, 0.23, 4.5, 0.5, 1.27, 0.94, 1.47, 1.4, 0.01, 1.4, 0.4, 0.04, 0.15, 0.21, 0.41, 0.94, 0.35, 0.11], "other_optical_frequencies_cm-1": [217, 276, 340, 494, 789, 876], "highest_polar_longitudinal_frequency_cm-1": 887}, "structure": {"cell": {"a": 5.067, "c": 11.047}, "sites": [["Ca", "2a", 0, 0, 0], ["Sc", "2c", 0, 0.5, 0.25], ["Mo", "2b", 0, 0, 0.5], ["Mo", "2d", 0, 0.5, 0.75], ["O", "8g", 0.1648, 0.2445, 0.4123], ["O", "8g", 0.1895, 0.761, 0.8288]], "relaxed_in": "r²SCAN+U (U = 2.7 eV on Mo)", "starting_structure": "a calculated one from the Alexandria database"}, "ground_state": {"method": "r²SCAN+U", "program": "dft", "energy_above_hull_meV_per_atom": 64, "magnetic_order": "antiferromagnetic"}, "notes_on_the_results": {"notes": ["Of the 14.9 that the ions add to the mean permittivity, 4.50 comes from the vibration at 136 cm⁻¹ (kinetic energy 78% O and 15% Mo), 1.47 from that at 242 cm⁻¹ (61% Ca and 35% O) and 1.40 from that at 327 cm⁻¹ (91% O). The lowest vibration that adds 0.1 or more is at 102 cm⁻¹ (69% Mo and 22% O), and adds 0.53. The polar vibrations' mean frequency, weighted by what each adds and taken over inverse squares, is 182 cm⁻¹.", "The lowest optical vibration's kinetic energy is 69% Mo and 22% O, and the highest one's 100% O.", "The stiffness against its softest strain is too small, or too uncertain, to tell whether the structure is mechanically stable.", "Where the gap without exact exchange is narrow or closed, as it is here, HSE06's electronic permittivity can be far off.", "For comparison, the crystal was relaxed again and calculated wholly in PBEsol, with a U of 4.38 eV on Mo. Its volume there is 2.6% smaller, and its space group is C2. Its gap on the k-mesh is then 1.19 eV. That gives a mean electronic permittivity of 5.46 and a static one of 23.3, with the lowest vibration at 131 cm⁻¹. That relaxation, and any run in PBEsol with phonons or Berry phases, count in this record's times, but not in its values."]}, "run_times": {"this_property": ["r²SCAN+U finite-difference Γ-point phonons with their ground state (24 atoms, 64 k-points, spin-polarised): 44 min on 16 vCPUs (Intel Xeon).", "r²SCAN+U single point with Berry-phase polarisation, 73 runs (24 atoms, 90 k-points, spin-polarised): 24 to 84 s each on 16 vCPUs, summing to 62 min.", "HSE06 single point (24 atoms, 18 k-points, spin-polarised): 6.1 min on 16 vCPUs (Intel Xeon).", "HSE06 DFPT permittivity and Born charges with their ground state (24 atoms, 18 k-points, further k-points of its own for the field's response, spin-polarised): 10 min on 32 vCPUs (Intel Xeon).", "PBEsol+U single point, 3 runs (24 atoms, spin-polarised): from 8 s (40 k-points) to 81 s (160 k-points) on 16 vCPUs, summing to 1.8 min.", "PBEsol+U single point, 2 runs (24 atoms, 24 k-points, spin-polarised, light settings): 25 to 49 s each on 4 vCPUs (Intel Xeon).", "PBEsol+U search for the lowest filling of the orbitals, 2 runs (24 atoms, 12 k-points, spin-polarised, light settings): 43 s to 1.9 min each on 4 vCPUs (Intel Xeon).", "PBEsol+U relaxation (24 atoms, 40 k-points, spin-polarised, 12 steps): 32 s on 16 vCPUs (AMD EPYC).", "PBEsol+U single point with band energies, 3 runs (24 atoms, 160 k-points, spin-polarised): from 43 s (bands at 30 k-points) to 1.9 min (bands at 145 k-points) on 16 vCPUs (Intel Xeon), summing to 4.2 min.", "PBEsol+U DFPT Γ-point phonons, permittivity and Born charges with their ground state (24 atoms, 90 k-points, further k-points of its own for the field's response, spin-polarised): 20 min on 16 vCPUs (Intel Xeon).", "Together these used 43 vCPU-hours."]}}